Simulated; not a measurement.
{"formula": "Ba7Pt3", "space_group": "P6_3mc", "property": "electric field gradients and quadrupole couplings", "method": {"name": "r²SCAN", "program": "dft", "known_error": "These runs use the DFT code's usual PAW data, as the ground state did."}, "notes": ["The gradients are for atoms at rest. Vzz is the tensor's principal value of largest size. A coupling is the size of eQVzz/h, for the isotope's tabulated quadrupole moment Q (Stone, IAEA, INDC(NDS)-0833, 2021). A site's number counts its element's sites in the structure's order.", "Spin–orbit coupling is left out, which can move the gradients at and beside Pt. In our tests it moved some heavy elements' by next to nothing, and Bi's in Bi₂Se₃ by over half.", "We haven't compared a gradient at Pt with measurement, so the known error doesn't cover it.", "The gradients are those of the magnetic state, whose order, uneven filling of the orbitals or slight distortion can give a site a gradient or an asymmetry that the structure's symmetry forbids. Where it makes a site's atoms differ, the largest is given. An NQR line leaves out the hyperfine field of that order, which would split it."], "caution": "Some of these results are doubtful; see the notes after them.", "structure": {"cell": {"a": 11.172, "c": 7.453}, "sites": [["Ba", "2b", "1/3", "2/3", 0], ["Ba", "6c", 0.1239, 0.8761, 0.221], ["Ba", "6c", 0.4595, 0.5405, 0.5648], ["Pt", "6c", 0.1895, 0.8105, 0.8141]], "relaxed_in": "r²SCAN", "starting_structure": "a calculated one from the Open Quantum Materials Database"}, "values": {"sites": {"Ba1": {"Vzz_1e21_V_per_m2": -1.67, "asymmetry": 0.0, "isotope": "137Ba", "quadrupole_coupling_size_MHz": 9.5, "highest_NQR_line_MHz": 4.75}, "Ba2": {"Vzz_1e21_V_per_m2": 8.49, "asymmetry": 0.21, "isotope": "137Ba", "quadrupole_coupling_size_MHz": 48.5, "highest_NQR_line_MHz": 24.4}, "Ba3": {"Vzz_1e21_V_per_m2": 6.46, "asymmetry": 0.75, "isotope": "137Ba", "quadrupole_coupling_size_MHz": 36.9, "highest_NQR_line_MHz": 20.1}, "Pt": {"Vzz_1e21_V_per_m2": 10.3, "asymmetry": 0.0, "Vzz_axis": "at 30° to its shortest bond (to Ba)"}}}, "ground_state": {"method": "r²SCAN", "program": "dft", "energy_above_hull_meV_per_atom": 64, "magnetic_order": "ferromagnetic", "kind_of_order_is_decided_in_this_method": false}, "notes_on_the_results": {"notes": ["Among the atoms of Pt, Vzz lies along 6 different directions.", "By Löwdin's projections in the DFT code, Pt's d orbitals hold 9.20 electrons, and dxy + dx²−y² − (dxz + dyz)/2 − dz² is +0.02, with z along the axis of Vzz. These counts move charge from anions to cations, so they compare only between sites with like neighbours, and to about 0.03 electron. A positive imbalance makes Vzz more positive, but uneven p orbitals, which aren't counted, often outweigh it.", "The gradient at Pt is what is left of large parts that cancel.", "At Ba1, Ba2 and Ba3, a coarser mesh of k-points may change the gradient by up to a quarter, or by 0.04 × 10²¹ V/m² where it is small.", "The remaining notes are on the crystal's structure and ground state.", "Another structure of this formula, one built by analogy with a form of Sr₇Pt₃, in space group Pnma, lies 12 meV per atom below the crystal.", "The magnetic order is undecided, since no order with opposed spins was tried. DFT often gives a metal weak moments that the real one lacks, so this one's may not be real."]}, "run_times": {"this_property": ["r²SCAN single point with electric field gradients (20 atoms, 324 k-points, spin-polarised): 4.2 min on 16 vCPUs (Intel Xeon).", "r²SCAN single point with electric field gradients on a coarser k-mesh as a check (20 atoms, 175 k-points, spin-polarised): 13 min on 4 vCPUs (Intel Xeon).", "r²SCAN single point (20 atoms, 175 k-points, spin-polarised): 3.9 min on 16 vCPUs (Intel Xeon).", "Together these used 3.0 vCPU-hours."]}}